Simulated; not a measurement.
{"formula": "Sc4PdAu2Zn", "space_group": "R-3m", "property": "optical response and colour of a metal", "method": {"name": "r²SCAN", "program": "dft", "known_error": "In our tests on 21 metals, its reflectance near 633 nm missed the measured one by 4 percentage points in the median, but by 19 to 28 in copper, TiN and AuAl₂, and in an earlier test by 38 in VN."}, "notes": ["The spectrum is that of independent particles, without local fields or spin–orbit coupling. The free electrons' damping isn't calculated, but taken as 0.1 eV. The transitions between bands are smeared by 0.1 eV, and their lifetimes, which would smooth peaks and dips, are left out.", "A reflectance is a flat surface's at normal incidence, and the colour is that of its mirror reflection in daylight. They and ε are means over polarisations. The film is free-standing and has that mean ε, and the sunlight is AM1.5G. The sphere is far smaller than the wavelength, and a value for a range is a mean over photon energy.", "r²SCAN puts the filled d bands of Au too high, so any transitions from them begin too low, in a true metal by some tenths of an eV.", "The lowest plasmon is taken as the first energy at which ε₁ rises through zero with an ε₂ under 2, or under 5 if that zero is sharp. The strongest peak of energy loss can lie far higher. Over 8 eV ε₁ often grazes zero, so the plasmon can be many eV wide, and another zero could have counted. Its energy hasn't been tested against measurement."], "values": {"unscreened_plasma_energy_of_free_electrons_eV": 4.29, "least_unscreened_plasma_energy_over_polarisations_eV": 3.81, "polarisation_of_plasmon_and_onset": "across c", "lowest_plasmon_eV": 12.56, "interband_onset_eV": null, "reflectance_percent": {"450 nm": 31, "550 nm": 37, "633 nm": 48, "650 nm": 50}, "permittivity_at_633_nm": {"ε1": -2.8, "ε2": 8.0}, "interband_ε2": {"0.5 eV": 99, "0.75 eV": 35, "1 eV": 16, "1.25 eV": 9.1, "1.5 eV": 8.2, "2 eV": 7.7, "3 eV": 7.5, "5 eV": 9.0}, "plasmonic_quality_−ε1/ε2_at_633_nm": 0.36, "colour_CIELAB": {"L*": 68, "a*": 9, "b*": 9, "C*": 13}, "sunlight_absorbed_by_an_opaque_piece_percent": 42, "daylight_through_a_10_nm_film_percent": 51, "width_of_hyperbolic_range_eV": 0.0, "absorption_of_a_small_sphere_in_water_um2_per_um3": {"400 to 700 nm": 26, "700 to 1350 nm": 9.1}, "mean_interband_ε2_from_800_to_2500_nm": 26}, "structure": {"cell": {"a": 4.736, "c": 23.226}, "sites": [["Sc", "6c", 0, 0, 0.1223], ["Sc", "6c", 0, 0, 0.3731], ["Pd", "3a", 0, 0, 0], ["Au", "6c", 0, 0, 0.2443], ["Zn", "3b", 0, 0, 0.5]], "relaxed_in": "r²SCAN", "starting_structure": "a calculated one from the Alexandria database"}, "ground_state": {"method": "r²SCAN", "program": "dft", "energy_above_hull_meV_per_atom": 6, "magnetic_order": "none"}, "notes_on_the_results": {"notes": ["The free electrons' plasma energy is 4.29 eV (4.5 across c and 3.8 along c). The plasmon is given for light polarised across c, where the crystal conducts best. That polarisation's ε₁ first rises through zero at 2.29 eV, but with an ε₂ of 6.1 that is too damped to count as a plasmon. The lowest zero that is sharp, or has little loss, is the plasmon at 12.56 eV.", "Up to 8 eV, the mean ε₂ of the transitions between bands has a local peak of 12 at 5.5 eV. For light polarised across c, the ε₂ of the transitions between bands is already over 1 at 0.3 eV, the lowest energy that is looked at, so no onset is given. A clear window, in which it stays under 1 just above the plasmon, is looked for only where the plasmon lies under 5 eV.", "Between 0.5 and 5 eV, a small sphere of it in water absorbs with its most prominent peak at 2.21 eV, where its cross-section for each volume is 31 μm² per μm³ and ε is −0.85 + 6.3i for the polarisation that absorbs most. By 5 eV that cross-section has risen further, to 48. The sphere's plasmon needs ε₁ near −3.5 and a small ε₂."]}, "run_times": {"this_property": ["r²SCAN single point with independent-particle optics (8 atoms, 500 k-points, 70 empty bands, k·p interpolation between the k-points): 33 min on 4 vCPUs (AMD EPYC)."]}}